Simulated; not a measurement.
{"formula": "NaCr2PaO8", "space_group": "I-4m2", "property": "relaxed structure and formation energy", "method": {"name": "r²SCAN", "program": "dft", "known_error": "On compounds of Pa to Cm in our tests, with or without rVV10, it missed over 50 measured formation enthalpies by 0.07 to 0.08 eV per atom and 147 volumes by 2.2% on average. Its competing phases and elements may have used any of our builds. Put on one zero, their energies agreed within 0.13 meV per atom in nine of ten, but about one magnetic run in fifty ended in another state."}, "notes": ["A learned potential took the relaxation's first steps, and DFT finished it. No distortion of lower symmetry was looked for, except any that an order of spins or orbitals brings, so the crystal may be unstable against one.", "The values with spin–orbit coupling rest on a further run, with no atom moved and the spins started along c. All the others leave it out. With Pa to Cm we haven't tested the coupling's effect on the formation energy against measurement, and it can differ much between functionals and between programs.", "The hull is built from a list of measured and predicted phases of these elements, in the same method. Most of those were relaxed by a learned potential and then loosely by DFT, which in a few left the potential's cell as it was.", "In our tests the cohesive energies of 22 transition metals missed by 0.4 eV per atom on average, and a compound carries its elements' errors in proportion.", "In our tests the cohesive energies of Th to Cm missed by up to 1 eV per atom.", "A label such as Cr1 counts that element's sites, in the structure's order.", "Our list of phases has no other structure of this formula, so none was compared.", "Few compounds of Pa have been made, so a missing competing phase is likelier than usual.", "Protactinium has no stable isotope, so this crystal is radioactive.", "Its gap is called direct or indirect in the zone of the magnetic cell, which is twice as large as the crystal's primitive cell and folds its bands.", "r²SCAN can choose the wrong magnetic order, or give one to a crystal that really has none."], "caution": "Some of these results are doubtful; see the notes after them.", "structure": {"cell": {"a": 7.011, "c": 6.388}, "sites": [["Na", "2a", 0, 0, 0], ["Cr", "2b", 0, 0, 0.5], ["Cr", "2c", 0, 0.5, 0.25], ["Pa", "2d", 0, 0.5, 0.75], ["O", "8i", 0.2033, 0, 0.3394], ["O", "8i", 0.3192, 0, 0.9124]], "relaxed_in": "r²SCAN", "before_relaxation": {"source": "a calculated one from the Alexandria database", "space_group": "I-4m2", "cell": {"a": 7.108, "c": 6.467}, "sites": [["Na", "2a", 0, 0, 0], ["Cr", "2b", 0, 0, 0.5], ["Cr", "2c", 0, 0.5, 0.25], ["Pa", "2d", 0, 0.5, 0.75], ["O", "8i", 0.2065, 0, 0.3381], ["O", "8i", 0.3195, 0, 0.9135]]}}, "values": {"formation_energy_eV_per_atom": -2.509, "energy_above_hull_meV_per_atom": 76, "cohesive_energy_eV_per_atom": 5.6, "band_gap_eV": 0.78, "gap_is_direct": false, "least_direct_gap_eV": 0.81, "density_g_per_cm3": 5.14, "volume_Å3_per_atom": 13.08, "magnetic_order": "antiferromagnetic", "kind_of_order_is_decided_in_this_method": true, "net_moment_μB_per_formula_unit": 0.0, "formation_energy_with_spin_orbit_eV_per_atom": -2.517, "band_gap_with_spin_orbit_eV": 0.77, "dimensions_of_bonding": 3, "is_polar": false, "nearest_neighbours_Å": {"Cr–O": 1.64, "Pa–O": 2.16, "Na–O": 2.31}, "neighbours": {"Na": "8 O (4 at 2.31 and 4 at 2.59 Å) [distorted NaO₈ triangular dodecahedron]", "Cr1": "4 O at 1.76 Å [CrO₄ tetrahedron]", "Cr2": "4 O at 1.64 Å [CrO₄ tetrahedron, angles 101 to 114°]", "Pa": "8 O (4 at 2.16 and 4 at 2.50 Å)", "O1": "1 Cr at 1.76 Å, 1 Pa at 2.16 Å and 1 Na at 2.59 Å", "O2": "1 Cr at 1.64 Å, 1 Na at 2.31 Å and 1 Pa at 2.50 Å"}, "shortest_distances_of_other_pairs_Å": {"Na–Cr": 3.19, "Cr–Pa": 3.19, "Na–Pa": 3.85, "Cr–Cr": 3.85}, "lowest_mixture_of_other_formulas": [{"formula": "NaCr3O8", "space_group": "C2/m", "share_of_atoms": 0.667, "formation_energy_eV_per_atom": -2.023, "structure_is_from": "the Materials Project"}, {"formula": "NaPa3O8", "space_group": "C2/m", "share_of_atoms": 0.333, "formation_energy_eV_per_atom": -3.708, "structure_is_from": "our own calculations"}], "energy_above_that_mixture_meV_per_atom": 76}, "notes_on_the_results": {"notes": ["Through its 8 O, Na shares edges with 2 Cr and 4 Pa, and corners with 4 Cr. Through its 4 O, Cr1 shares edges with 2 Na, and corners with 4 Pa. Through its 4 O, Cr2 shares edges with 2 Pa, and corners with 4 Na. Through its 8 O, Pa shares edges with 4 Na and 2 Cr, and corners with 4 Cr.", "The formation energy is relative to bcc Na, antiferromagnetic bcc Cr, tetragonal Pa and O₂ molecules.", "Without a U, the gap in r²SCAN of a compound with moments on an open d shell can be several times too narrow."]}, "run_times": {"relaxation_and_ground_state": ["The learned potential PET-OMat, first guess at the structure, which DFT may not use (12 atoms): 8 s on 4 vCPUs (Intel Xeon).", "r²SCAN single point, 10 runs: from 7 s (12 atoms, 72 k-points, light settings) to 34 s (24 atoms, 48 k-points, spin-polarised, light settings) on 4 vCPUs (Intel Xeon), summing to 3.0 min.", "r²SCAN single point, 3 runs (spin-polarised): from 24 s (24 atoms, 64 k-points, light settings) to 24 s (24 atoms, 128 k-points) on 16 vCPUs (Intel Xeon), summing to 72 s.", "r²SCAN relaxation, 2 runs (12 atoms): 5 s (256 k-points, 2 steps) and 17 s (5×5×5 k-mesh, spin-polarised, 6 steps) on 16 vCPUs (Intel Xeon).", "r²SCAN relaxation (12 atoms, 5×5×5 k-mesh, 7 steps): 21 s on 4 vCPUs (Intel Xeon).", "r²SCAN single point with band energies, 3 runs (24 atoms, spin-polarised): from 20 s (36 k-points, bands at 11 k-points) to 42 s (128 k-points, bands at 62 k-points) on 16 vCPUs (Intel Xeon), summing to 85 s.", "r²SCAN+SOC single point with band energies (24 atoms, 36 k-points, bands at 11 k-points): 26 s on 16 vCPUs (Intel Xeon).", "Together these used 69 vCPU-minutes."]}}